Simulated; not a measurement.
{"material": "amorphous SiO₂/largely crystalline HfO₂ with an oxide layer of 50% Ga and 50% Mo", "family": "dipole layers between amorphous silica and largely crystalline hafnia", "design": {"dopant": "Ga", "codopant": "Mo", "share": 50}, "added_cations_1e14_per_cm2": {"Ga": 3.63, "Mo": 3.63}, "method": "Learned potentials made this structure. NEP89 quenched the two films, and PET-MAD relaxed them, and then, with every mass set to 25 u, melted the middle of the stack at 5000 K, held it at 3200 K for 4.5 ps, cooled it to 1400 K in 9 ps and then to 100 K, and relaxed it. r²SCAN at 500 eV (PAW, Γ point, dipole correction) then relaxed it for up to 12 steps, towards 0.12 eV/Å. Atoms tagged 0 stayed where the potentials put them, and those tagged 2 moved as one body. The undoped stacks' and crystalline oxides' values were calculated beforehand in the DFT code, with the same PAW files. A threshold shift is the vacuum step of a blank, which is the same stack with a layer of HfO₂, less this stack's.", "check_against_measurements": "This method missed its check: for six elements, differences between mean shifts were 0.32 V off, where 0.25 was allowed and predicting no change gives 0.44. That supports a large change's direction, and not its size. The other quantities are unchecked. No measured shift was compared for Ga. No measured shift was compared for Mo.", "limits": "There is no silicon channel, gate metal or fixed charge, and the layer was put at the interface by hand. The potentials have no explicit long-range electrostatics. PET-MAD's energies favour large dipoles more than r²SCAN's do, so it probably exaggerates differences between layers. The slab's free faces can set its gap. The melt's height is fixed by an assumed volume for each oxide, which the added thickness mostly repeats.", "note": "This is one small glass. Its step scatters from glass to glass by 0.6 to 1.2 V, depending on the layer, so only the mean of many is a prediction. A state's shares are as the DFT code divides it among the atoms, and another division would give other shares.", "zero_of_the_shifts": "The blank only adds HfO₂ to HfO₂, which should shift nothing, yet its vacuum step lies 0.26 ± 0.05 V from that of the stack with no layer, for an unknown cause. So the zero of these shifts is unsure by about that much, and those from the blank were mostly more negative than the measured ones.", "threshold_shift_of_all_cells_V": {"mean": -0.004, "standard_error": 0.075, "cells": 128, "mean_from_the_stack_with_no_layer": 0.261}, "r2SCAN": {"vacuum_step_hafnia_less_silica_eV": -1.874, "slab_gap_eV": 2.785, "highest_filled_state_shares": {"Si": 0.03, "O": 0.96, "Hf": 0.0, "Ga": 0.01, "Mo": 0.0}, "lowest_empty_state_shares": {"Si": 0.0, "O": 0.4, "Hf": 0.04, "Ga": 0.01, "Mo": 0.55}, "threshold_shift_V": 0.714, "largest_force_left_eV_per_angstrom": 0.079, "dopants": {"Ga": {"effective_coordination_number": 4.24, "oxygen_bond_angstrom": 1.879, "share_of_its_oxygens_on_Si": 0.29, "share_of_its_oxygens_on_Hf": 0.53}, "Mo": {"effective_coordination_number": 3.99, "oxygen_bond_angstrom": 1.788, "share_of_its_oxygens_on_Si": 0.06, "share_of_its_oxygens_on_Hf": 0.67}}, "Si_O_Si_bridges": 44, "oxygens_on_one_Si": 8, "O_O_bonds": 0}, "structure_from_the_learned_potentials": {"cell_angstrom": [10.5, 10.5, 30.0], "elements": "Si Si O O Si O Si O Si Si O O O O O O Si O O Si O O Si O O O O O Si O O O O Si O O Si Si O O Si O Si Si O O Si Si O O O O O O Si O O O O O O O Si O O Si O Si Si O O Si O O O O O O Hf O Hf O O O Hf O O O O O O O Hf O O Hf O O O Hf O Hf Hf Hf Hf O Hf O Hf Hf O Hf O O O O O Hf O O Hf Hf O O Hf Hf O O O O O O O O O Hf Hf O O O Hf O Hf Hf O O Ga O Ga O Mo O Mo O O O O Mo O O O O O Ga Ga O O Mo O O", "tags": "01010000111000011101111001001111111001100001110001010110001110011110111022211112211121111122122211112122122121122121211221212111121112221121111211111111111111111111111111", "positions_angstrom": [[4.026, 0.804, 6.14], [7.961, 3.817, 11.841], [7.85, 9.579, 5.294], [7.689, 6.687, 9.935], [6.425, 9.243, 6.051], [7.815, 1.216, 8.507], [9.622, 6.257, 5.969], [5.628, 2.714, 8.787], [4.738, 7.9, 10.741], [2.707, 2.7, 10.735], [1.191, 5.553, 11.642], [0.784, 2.546, 5.449], [5.471, 4.987, 5.5], [0.204, 5.222, 5.268], [9.85, 6.064, 7.588], [5.287, 7.614, 9.226], [6.926, 2.113, 9.557], [1.69, 9.95, 9.499], [6.724, 6.075, 7.561], [6.363, 6.423, 9.058], [10.311, 4.446, 9.703], [3.533, 3.962, 10.181], [0.304, 4.262, 11.245], [9.876, 7.841, 5.622], [8.093, 5.905, 5.459], [4.494, 9.461, 10.869], [2.8, 4.302, 5.388], [1.184, 4.244, 7.461], [7.421, 6.847, 11.541], [6.331, 1.206, 10.758], [1.558, 6.286, 9.14], [2.47, 1.852, 9.406], [7.251, 2.652, 12.758], [4.716, 4.032, 9.072], [5.678, 5.123, 9.719], [3.598, 0.368, 7.673], [8.024, 10.09, 8.417], [1.862, 6.698, 10.696], [2.438, 1.274, 18.391], [4.524, 2.376, 5.984], [1.084, 0.961, 5.752], [5.212, 10.276, 5.667], [9.383, 9.387, 5.863], [8.704, 9.508, 11.437], [9.547, 3.904, 12.169], [3.585, 2.089, 11.984], [1.238, 4.073, 5.85], [2.177, 0.593, 8.462], [4.113, 4.438, 7.641], [5.414, 0.66, 13.161], [6.049, 7.687, 5.653], [3.427, 6.954, 10.975], [2.629, 0.649, 5.271], [8.134, 9.523, 9.913], [6.722, 1.133, 12.346], [6.734, 9.429, 7.654], [9.28, 9.691, 7.469], [1.032, 0.646, 7.34], [7.764, 3.311, 10.29], [1.281, 2.99, 11.392], [1.064, 8.02, 11.09], [10.432, 10.447, 5.17], [4.257, 4.004, 6.083], [7.913, 0.027, 12.43], [7.474, 5.34, 12.177], [1.22, 9.617, 11.032], [10.204, 10.101, 11.369], [0.467, 5.274, 8.481], [2.167, 10.122, 14.829], [8.509, 7.977, 12.001], [2.204, 10.235, 12.141], [6.55, 6.152, 5.966], [5.533, 9.814, 24.018], [7.998, 8.395, 22.675], [2.983, 9.938, 24.131], [9.184, 0.797, 15.339], [0.188, 5.626, 15.405], [0.082, 0.991, 22.031], [3.38, 8.243, 16.535], [0.006, 9.965, 24.174], [9.834, 1.391, 23.821], [10.293, 6.63, 19.232], [0.309, 8.198, 22.157], [10.38, 1.266, 18.295], [9.601, 4.728, 23.688], [0.664, 9.542, 14.349], [6.28, 5.372, 16.273], [8.422, 2.554, 21.197], [4.477, 2.745, 20.385], [0.121, 4.841, 21.95], [3.094, 6.595, 24.059], [8.023, 4.543, 22.504], [8.651, 7.859, 19.424], [0.598, 3.054, 23.968], [8.467, 6.42, 24.149], [6.754, 9.999, 22.448], [5.481, 8.183, 16.585], [10.072, 9.107, 17.045], [5.343, 5.142, 21.936], [6.459, 2.007, 20.209], [5.562, 1.339, 22.212], [4.642, 8.159, 20.048], [4.238, 8.277, 23.569], [1.927, 3.05, 22.442], [1.168, 9.986, 18.368], [2.75, 8.304, 22.155], [1.639, 10.001, 22.525], [8.019, 6.463, 20.765], [4.289, 1.091, 23.822], [9.358, 0.949, 20.184], [2.657, 4.534, 19.298], [9.66, 8.07, 23.726], [0.407, 6.48, 24.03], [5.619, 7.994, 21.875], [2.828, 4.842, 22.214], [1.89, 7.974, 17.991], [5.815, 1.781, 24.83], [3.406, 0.99, 20.117], [1.804, 10.13, 20.336], [8.685, 3.0, 24.53], [6.964, 6.369, 22.631], [1.41, 3.138, 18.57], [8.073, 0.91, 23.1], [7.986, 1.853, 18.857], [4.357, 4.978, 23.723], [4.52, 4.763, 19.987], [6.62, 8.431, 19.055], [4.519, 9.984, 20.91], [3.242, 8.928, 14.636], [3.514, 3.055, 23.892], [4.064, 9.196, 18.367], [1.6, 2.538, 20.503], [6.738, 4.054, 19.848], [5.586, 6.807, 24.005], [2.768, 1.186, 22.3], [1.721, 6.505, 22.46], [8.674, 1.848, 17.005], [9.794, 9.525, 19.607], [6.046, 4.334, 24.51], [7.527, 0.15, 20.662], [9.733, 5.381, 17.354], [9.977, 3.987, 19.042], [8.649, 4.45, 20.482], [6.875, 2.848, 23.59], [5.406, 0.872, 18.846], [3.046, 6.218, 15.946], [3.989, 0.114, 12.144], [4.59, 3.367, 14.833], [6.338, 6.861, 17.554], [1.946, 3.329, 16.428], [5.767, 10.059, 17.518], [2.07, 9.977, 16.482], [9.644, 9.554, 15.384], [2.509, 1.114, 14.433], [7.479, 10.372, 17.188], [5.175, 6.324, 18.888], [4.932, 0.239, 16.224], [1.823, 4.912, 15.578], [8.191, 6.701, 17.748], [6.811, 2.501, 16.368], [8.471, 8.486, 14.833], [1.197, 5.261, 17.593], [9.206, 3.672, 16.587], [1.73, 6.417, 19.008], [3.245, 2.6, 13.788], [5.912, 7.405, 11.777], [2.238, 4.186, 13.977], [5.566, 3.746, 16.291], [4.693, 3.726, 17.782], [3.069, 6.744, 20.32]]}, "structure_after_r2SCAN": {"cell_angstrom": [10.5, 10.5, 30.0], "elements": "Si Si O O Si O Si O Si Si O O O O O O Si O O Si O O Si O O O O O Si O O O O Si O O Si Si O O Si O Si Si O O Si Si O O O O O O Si O O O O O O O Si O O Si O Si Si O O Si O O O O O O Hf O Hf O O O Hf O O O O O O O Hf O O Hf O O O Hf O Hf Hf Hf Hf O Hf O Hf Hf O Hf O O O O O Hf O O Hf Hf O O Hf Hf O O O O O O O O O Hf Hf O O O Hf O Hf Hf O O Ga O Ga O Mo O Mo O O O O Mo O O O O O Ga Ga O O Mo O O", "tags": "01010000111000011101111001001111111001100001110001010110001110011110111022211112211121111122122211112122122121122121211221212111121112221121111211111111111111111111111111", "positions_angstrom": [[4.026, 0.804, 6.14], [7.964, 3.801, 11.842], [7.85, 9.579, 5.294], [7.694, 6.672, 9.937], [6.425, 9.243, 6.051], [7.815, 1.216, 8.507], [9.622, 6.257, 5.969], [5.628, 2.714, 8.787], [4.742, 7.873, 10.732], [2.7, 2.687, 10.716], [1.203, 5.528, 11.648], [0.784, 2.546, 5.449], [5.471, 4.987, 5.5], [0.204, 5.222, 5.268], [9.85, 6.064, 7.588], [5.286, 7.587, 9.221], [6.923, 2.109, 9.553], [1.707, 9.972, 9.532], [6.724, 6.075, 7.561], [6.369, 6.406, 9.058], [10.3, 4.455, 9.705], [3.552, 3.944, 10.199], [0.303, 4.248, 11.239], [9.876, 7.841, 5.622], [8.093, 5.905, 5.459], [4.515, 9.439, 10.834], [2.8, 4.302, 5.388], [1.184, 4.244, 7.461], [7.426, 6.832, 11.539], [6.325, 1.199, 10.751], [1.577, 6.26, 9.143], [2.456, 1.881, 9.366], [7.249, 2.636, 12.756], [4.717, 4.028, 9.071], [5.684, 5.111, 9.724], [3.598, 0.368, 7.673], [8.024, 10.09, 8.417], [1.866, 6.674, 10.697], [2.476, 1.082, 18.285], [4.524, 2.376, 5.984], [1.084, 0.961, 5.752], [5.212, 10.276, 5.667], [9.383, 9.387, 5.863], [8.703, 9.498, 11.434], [9.55, 3.888, 12.17], [3.55, 2.007, 11.95], [1.238, 4.073, 5.85], [2.177, 0.593, 8.462], [4.113, 4.438, 7.641], [5.402, 0.654, 13.146], [6.049, 7.687, 5.653], [3.425, 6.946, 10.986], [2.629, 0.649, 5.271], [8.144, 9.522, 9.911], [6.718, 1.122, 12.335], [6.734, 9.429, 7.654], [9.28, 9.691, 7.469], [1.032, 0.646, 7.34], [7.768, 3.294, 10.295], [1.272, 2.969, 11.367], [1.039, 7.989, 11.056], [10.432, 10.447, 5.17], [4.257, 4.004, 6.083], [7.903, 0.012, 12.426], [7.479, 5.326, 12.176], [1.218, 9.582, 11.042], [10.21, 10.081, 11.397], [0.467, 5.274, 8.481], [2.2, 9.938, 14.746], [8.51, 7.968, 11.995], [2.229, 10.116, 12.177], [6.55, 6.152, 5.966], [5.659, 9.635, 23.944], [8.125, 8.216, 22.602], [3.11, 9.759, 24.058], [9.263, 0.603, 15.304], [0.211, 5.483, 15.358], [0.199, 0.845, 21.958], [3.417, 8.056, 16.446], [0.132, 9.786, 24.1], [9.961, 1.212, 23.748], [10.323, 6.446, 19.128], [0.43, 8.013, 22.091], [10.429, 1.08, 18.232], [9.728, 4.55, 23.615], [0.701, 9.321, 14.297], [6.29, 5.204, 16.245], [8.471, 2.364, 21.123], [4.538, 2.565, 20.351], [0.264, 4.652, 21.897], [3.221, 6.416, 23.985], [8.149, 4.364, 22.431], [8.704, 7.68, 19.335], [0.725, 2.875, 23.894], [8.594, 6.242, 24.075], [6.881, 9.82, 22.374], [5.507, 8.006, 16.533], [10.105, 8.893, 17.001], [5.465, 4.962, 21.865], [6.511, 1.813, 20.134], [5.689, 1.16, 22.139], [4.664, 8.007, 20.008], [4.364, 8.098, 23.496], [2.054, 2.871, 22.368], [1.222, 9.786, 18.296], [2.877, 8.125, 22.082], [1.766, 9.822, 22.451], [8.091, 6.278, 20.683], [4.416, 0.912, 23.748], [9.418, 0.763, 20.105], [2.686, 4.371, 19.231], [9.786, 7.891, 23.652], [0.534, 6.302, 23.956], [5.715, 7.829, 21.8], [2.954, 4.664, 22.141], [1.943, 7.777, 17.925], [5.942, 1.602, 24.756], [3.449, 0.828, 20.006], [1.873, 9.946, 20.264], [8.812, 2.822, 24.456], [7.09, 6.19, 22.558], [1.45, 2.952, 18.488], [8.2, 0.732, 23.027], [8.039, 1.644, 18.791], [4.484, 4.799, 23.65], [4.548, 4.571, 19.932], [6.648, 8.238, 18.981], [4.567, 9.827, 20.843], [3.298, 8.761, 14.561], [3.64, 2.876, 23.819], [4.099, 9.026, 18.312], [1.748, 2.339, 20.415], [6.801, 3.854, 19.765], [5.713, 6.628, 23.932], [2.894, 1.007, 22.227], [1.848, 6.326, 22.387], [8.71, 1.659, 16.939], [9.854, 9.342, 19.546], [6.172, 4.155, 24.436], [7.593, -0.048, 20.583], [9.758, 5.205, 17.261], [10.034, 3.777, 18.991], [8.689, 4.259, 20.398], [7.001, 2.669, 23.517], [5.446, 0.696, 18.767], [3.068, 6.053, 15.883], [4.001, 0.074, 12.103], [4.58, 3.209, 14.835], [6.362, 6.691, 17.524], [2.006, 3.161, 16.37], [5.802, 9.877, 17.447], [2.098, 9.769, 16.404], [9.685, 9.351, 15.336], [2.52, 0.957, 14.426], [7.515, 10.191, 17.132], [5.186, 6.14, 18.842], [4.96, 0.058, 16.159], [1.843, 4.749, 15.53], [8.216, 6.513, 17.676], [6.85, 2.345, 16.317], [8.501, 8.295, 14.784], [1.218, 5.064, 17.523], [9.258, 3.479, 16.538], [1.766, 6.217, 18.936], [3.246, 2.447, 13.775], [5.916, 7.385, 11.77], [2.239, 4.027, 13.926], [5.586, 3.576, 16.269], [4.748, 3.532, 17.784], [3.07, 6.572, 20.276]]}, "run_times": ["melt and quench of 2 cells with the learned potential PET-MAD, 64 runs (170 atoms): 2,516 to 6,238 s each on 4 vCPUs (AMD EPYC, Intel Xeon).", "r²SCAN relaxation, 128 runs (170 atoms): 104 to 777 s each on 16 vCPUs (AMD EPYC, Intel Xeon).", "HSE06 single point, 4 runs (170 atoms): 717 to 987 s each on 16 vCPUs (AMD EPYC, Intel Xeon)."]}